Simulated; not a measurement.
{"formula": "Pd8In2S", "space_group": "Immm", "property": "optical response and colour of a metal", "method": {"name": "r²SCAN", "program": "dft", "known_error": "In our tests on 21 metals, its reflectance near 633 nm missed the measured one by 4 percentage points in the median, but by 19 to 28 in copper, TiN and AuAl₂, and in an earlier test by 38 in VN."}, "notes": ["The spectrum is that of independent particles, without local fields or spin–orbit coupling. The free electrons' damping isn't calculated, but taken as 0.1 eV. The transitions between bands are smeared by 0.1 eV, and their lifetimes, which would smooth peaks and dips, are left out.", "A reflectance is a flat surface's at normal incidence, and the colour is that of its mirror reflection in daylight. They and ε are means over polarisations. The film is free-standing and has that mean ε, and the sunlight is AM1.5G. The sphere is far smaller than the wavelength, and a value for a range is a mean over photon energy.", "The lowest plasmon is taken as the first energy at which ε₁ rises through zero with an ε₂ under 2, or under 5 if that zero is sharp."], "structure": {"cell": {"a": 4.571, "b": 5.681, "c": 13.551}, "sites": [["Pd", "4g", 0, 0.2469, 0], ["Pd", "4i", 0, 0, 0.1909], ["Pd", "8l", 0, 0.2435, 0.3695], ["In", "4j", 0.5, 0, 0.3155], ["S", "2b", 0, 0.5, 0.5]], "relaxed_in": "r²SCAN", "starting_structure": "a calculated one from the Alexandria database"}, "values": {"unscreened_plasma_energy_of_free_electrons_eV": 3.88, "least_unscreened_plasma_energy_over_polarisations_eV": 3.36, "polarisation_of_plasmon_and_onset": "along a", "lowest_plasmon_eV": null, "interband_onset_eV": null, "reflectance_percent": {"450 nm": 53, "550 nm": 54, "633 nm": 59, "650 nm": 59}, "permittivity_at_633_nm": {"ε1": -4.6, "ε2": 21}, "interband_ε2": {"0.5 eV": 59, "0.75 eV": 36, "1 eV": 29, "1.25 eV": 28, "1.5 eV": 24, "2 eV": 20, "3 eV": 11, "5 eV": 5.7}, "plasmonic_quality_−ε1/ε2_at_633_nm": 0.22, "colour_CIELAB": {"L*": 79, "a*": 3, "b*": 2, "C*": 4}, "sunlight_absorbed_by_an_opaque_piece_percent": 41, "daylight_through_a_10_nm_film_percent": 26, "width_of_hyperbolic_range_eV": 0.0, "absorption_of_a_small_sphere_in_water_um2_per_um3": {"400 to 700 nm": 19, "700 to 1350 nm": 5.3}, "mean_interband_ε2_from_800_to_2500_nm": 33}, "ground_state": {"method": "r²SCAN", "program": "dft", "energy_above_hull_meV_per_atom": 49, "magnetic_order": "none"}, "notes_on_the_results": {"notes": ["The free electrons' plasma energy is 3.88 eV (4.6 along a, 3.4 along b and 3.5 along c). The plasmon is given for light polarised along a, where the crystal conducts best. That polarisation's ε₁ first rises through zero at 2.40 eV, but with an ε₂ of 10 that is too damped to count as a plasmon. That polarisation has no plasmon up to 24 eV.", "For light polarised along a, the ε₂ of the transitions between bands is already over 1 at 0.3 eV, the lowest energy that is looked at, so no onset is given.", "At 633 nm, depending on the polarisation, it reflects 54% along a, 64% along b and 57% along c, a contrast of 10 points.", "The absorption of a small sphere of it in water has no strong, clear peak between 0.5 and 5 eV, but rises to 76 μm² per μm³ by 5 eV. The sphere's plasmon needs ε₁ near −3.5 and a small ε₂.", "From 0.74 eV to 1.83 eV, ε₁ is negative for one polarisation and positive for another, and that is the widest of several such stretches. But to count as hyperbolic it has to be larger in size than ε₂ in both, and no such range is 0.05 eV wide. Within that stretch it comes nearest at 1.12 eV, where ε is −21 + 24i along a, 9.2 + 30i along b and 7.9 + 34i along c.", "The remaining notes are on the crystal's structure and ground state.", "Another structure of this formula, one built by analogy with a form of Pd₈In₂Se, in space group P4/mmm, lies 44 meV per atom below the crystal."]}, "run_times": {"this_property": ["r²SCAN single point with independent-particle optics (11 atoms, 320 k-points, 160-point k-mesh for the optics, 184 bands, k·p interpolation between the k-points): 3.7 min on 4 vCPUs (Intel Xeon)."]}}